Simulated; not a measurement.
{"formula": "CoRuS4", "space_group": "P2_1/c", "property": "Mössbauer parameters", "of": {"nucleus": "99Ru"}, "method": {"name": "r²SCAN", "program": "dft", "known_error": "In our tests its isomer shifts missed 11 measured ones by 0.06 mm/s on average, of a range of 1.9."}, "notes": ["The parameters are for atoms at rest. Velocities are for the γ ray of 89.4 keV. The coupling is eQVzz, for the excited level's tabulated quadrupole moment Q of +231 mb (Stone, IAEA, INDC(NDS)-0833, 2021).", "The hyperfine field rests on the calculated magnetic order, leaves out its orbital and dipolar parts, which can be as large, and isn't given as a value. In our tests on two oxides, with parallel spins, it was 0.9 and 2.9 times the measured one.", "The isomer shift is against Ru metal, from the density at the nucleus by a straight line that is fitted to the measured shifts of 11 sites. Four of those are complex ions, which we calculated in salts of our own choice. We haven't compared this nucleus's calculated couplings with measured ones.", "The gradients are those of the magnetic state, whose order, uneven filling of the orbitals or slight distortion can give a site a gradient or an asymmetry that the structure's symmetry forbids.", "Where the asymmetry is near 1, the signs and Vzz's axis say little.", "The remaining notes are on the crystal's structure and ground state.", "Without a U, r²SCAN can turn an insulating sulfide or selenide with moments into a metal, as r²SCAN did GaV₄S₈ in our tests, though most such metals had no gap in HSE06 either.", "r²SCAN can give a metal moments that are too large, or that the real one lacks, and can choose the wrong order."], "structure": {"cell": {"a": 6.531, "b": 4.563, "c": 6.607, "beta": 114.43}, "sites": [["Co", "2a", 0, 0, 0], ["Ru", "2d", 0.5, 0, 0.5], ["S", "4e", 0.189, 0.1888, 0.8154], ["S", "4e", 0.3046, 0.6959, 0.1954]], "relaxed_in": "r²SCAN", "starting_structure": "a calculated one from the Alexandria database"}, "values": {"sites": {"Ru": {"isomer_shift_mm_per_s": -0.43, "quadrupole_coupling_mm_per_s": 0.26, "Vzz_1e21_V_per_m2": 3.32, "asymmetry": 0.87, "Vzz_axis": "at 40° to its shortest bond (to S)", "contact_hyperfine_field_T": null}}}, "ground_state": {"method": "r²SCAN", "program": "dft", "energy_above_hull_meV_per_atom": 30, "magnetic_order": "ferromagnetic"}, "notes_on_the_results": {"notes": ["At Ru the calculation gives a contact hyperfine field of −0.7 T, counted as positive along the crystal's net spin moment.", "By Löwdin's projections, Ru's d orbitals hold 7.32 electrons, and dxy + dx²−y² − (dxz + dyz)/2 − dz² is +0.05, with z along the axis of Vzz. These counts move charge from anions to cations, so they compare only between sites with like neighbours, and to about 0.03 electron. A positive imbalance makes Vzz more positive, but uneven p orbitals, which aren't counted, often outweigh it.", "The remaining notes are on the crystal's structure and ground state.", "Another structure of this formula, one from the Materials Project in space group P2_1/c too but with its atoms arranged differently, lies 15 meV per atom below the crystal."]}, "run_times": {"this_property": ["r²SCAN single point with electric field gradients, 2 runs (12 atoms, spin-polarised): 41 s (504 k-points) and 73 s (1,008 k-points) on 16 vCPUs (AMD EPYC).", "r²SCAN single point (12 atoms, 576 k-points, spin-polarised): 68 s on 16 vCPUs (AMD EPYC).", "Together these used 49 vCPU-minutes."]}}